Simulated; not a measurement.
{"formula": "LiNiIrO4", "space_group": "Imma", "property": "magnetic ordering temperature, exchange couplings and magnons", "method": {"name": "r²SCAN linear response, with a classical Monte Carlo", "program": "The DFT code and UppASD 6.0.2", "known_error": "On insulators it came within a fifth of the measured ordering temperature for 10 of 16 in our first test, but within a quarter for only 3 of 11 in a second, where it gave 0.5 to 5 times the measured one."}, "notes": ["The spins are turned slightly, with all the electrons free to relax, and the energy is mapped on E = −Σ J e·e over pairs of unit vectors, so a positive J favours parallel spins.", "The response is on a k-mesh of 600 points, with 152 empty bands and a smearing of 0.1 eV.", "The response leaves out the U with which the crystal was relaxed.", "The Curie–Weiss temperature is much rougher than an ordering temperature, and can have the wrong sign where couplings compete.", "An element's sites are numbered as they come in the structure.", "The values leave out spin–orbit coupling.", "The remaining notes are on the crystal's structure and ground state.", "With spin–orbit coupling a gap in r²SCAN+U is usually too narrow, so it needn't be nearer the real one than the gap without.", "The magnetic orders were compared without spin–orbit coupling, which is strong on Ir, and can change which is lowest.", "r²SCAN+U can choose the wrong magnetic order, or give one to a crystal that really has none."], "caution": "The crystal's structure or ground state is in some doubt; see the notes after the results.", "values": {"curie_temperature_K": null}, "structure": {"cell": {"a": 5.86, "b": 6.16, "c": 8.386}, "sites": [["Li", "4e", 0, 0.25, 0.6361], ["Ni", "4c", 0.25, 0.25, 0.25], ["Ir", "4a", 0, 0, 0], ["O", "8h", 0, 0.0268, 0.2279], ["O", "8i", 0.2203, 0.25, 0.9987]], "relaxed_in": "r²SCAN+U (U = 2.4 eV on Ni)", "starting_structure": "a calculated one from the Alexandria database"}, "ground_state": {"method": "r²SCAN+U", "program": "dft", "energy_above_hull_meV_per_atom": 24, "magnetic_order": "ferrimagnetic"}, "notes_on_the_results": {"notes": ["Since this calculation closes the gap, none of the figures below is given as a value.", "In this calculation it is a metal, although the ground state has a gap, so what follows are a metal's couplings and may be far from the insulator's. Its spins are Ni 1.58 and Ir 1.58 μB, with what they induce around them. The moment on O1 (0.14 μB) counts as induced, and not as a spin.", "The chief couplings in meV, each with the first atom's number of such neighbours and how their spins lie: Ni–Ni +1.1 (2 at 2.93 Å, parallel), −1.3 (4 at 5.20 Å, parallel); Ni–Ir −19.8 (4 at 2.99 Å, opposed), −0.6 (4 at 5.28 Å, opposed); Ir–Ir +16.1 (2 at 3.08 Å, parallel), −7.8 (4 at 5.12 Å, parallel), +6.4 (4 at 5.97 Å, parallel), −1.0 (4 at 5.97 Å, parallel). They are chosen by strength, number and nearness, and the strongest left out is Ir–Ir −2.5 (2 at 6.16 Å, parallel).", "All of one atom's couplings add up to: Ni +83.1, Ir +103 meV. In such a sum each counts as positive where it favours this order. The model fades them out between 7 and 14 Å, and each sum is of the faded ones, though the chief couplings are given whole. In the model, parallel spins lie 82 meV per spin above this order, with the structure held.", "In the model this order is stable against every small turn, so no spiral, canting or other order lies lower.", "In a classical Monte Carlo (UppASD) it orders at 224 K, against 363 K in mean field. The Curie–Weiss temperature is −276 K.", "Magnons, by UppASD's linear spin-wave theory without anisotropy: their band is 241 meV wide, and long waves travel at 35 km/s in the fastest direction and 24 in the slowest. The higher magnons would be broadened by the electrons' spin flips.", "The remaining notes are on the crystal's structure and ground state.", "The crystal has moments on Ir, which has no U, and in our tests on such compounds so narrow a gap in r²SCAN+U was typically a seventh of HSE06's."]}, "run_times": {"this_property": ["r²SCAN single point (14 atoms, 5×5×5 k-mesh, spin-polarised, light settings): 33 s on 4 vCPUs (Intel Xeon).", "r²SCAN single point with exchange couplings (14 atoms, 600 k-points, spin-polarised): 48 min on 16 vCPUs (Intel Xeon).", "UppASD, classical Heisenberg Monte Carlo temperature scan with the model's ground state and spin waves (4 spins and 604 couplings per cell, supercells of some thousands of spins): 20 s on 16 vCPUs (AMD EPYC).", "Together these used 13 vCPU-hours."]}}